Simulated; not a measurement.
{"formula": "C26H18I2N2Pd", "space_group": "P-1", "property": "band gap", "method": {"name": "HSE06, without phonons or spin–orbit coupling, but for the values that name the coupling", "program": "dft", "known_error": ""}, "notes": ["HSE06's band edges were sought on its k-mesh, at points where the ground state's bands lie at or near their edges, and where its own levels pointed to a narrower gap. So a place that symmetry doesn't fix is usually taken from those bands, and is only rough.", "The change that spin–orbit coupling makes to the gap is from HSE06 made self-consistent with it.", "Coordinates of k are in the reciprocal axes of the conventional cell."], "structure": {"cell": {"a": 8.782, "b": 8.919, "c": 9.134, "alpha": 113.68, "beta": 116.22, "gamma": 95.32}, "sites": [["N", "2i", 0.0233, 0.0887, 0.2567], ["H", "2i", 0.0418, 0.325, 0.73], ["H", "2i", 0.2688, 0.854, 0.4248], ["H", "2i", 0.2903, 0.1408, 0.0292], ["H", "2i", 0.3321, 0.1671, 0.2804], ["H", "2i", 0.3573, 0.4916, 0.8823], ["H", "2i", 0.3684, 0.4506, 0.1341], ["H", "2i", 0.384, 0.615, 0.4339], ["H", "2i", 0.4389, 0.7873, -0.0171], ["H", "2i", 0.4476, 0.9243, 0.2817], ["Pd", "1a", 0, 0, 0], ["C", "2i", 0.0375, 0.2582, 0.5985], ["C", "2i", 0.1205, 0.8683, 0.562], ["C", "2i", 0.1244, 0.9517, 0.7353], ["C", "2i", 0.1797, 0.2054, 0.4152], ["C", "2i", 0.1897, 0.2972, 0.5909], ["C", "2i", 0.2774, 0.9161, 0.5589], ["C", "2i", 0.2872, 0.0772, 0.8985], ["C", "2i", 0.338, 0.2399, 0.4115], ["C", "2i", 0.3546, 0.423, 0.7522], ["C", "2i", 0.4323, 0.0377, 0.7195], ["C", "2i", 0.4365, 0.1178, 0.8904], ["C", "2i", 0.4955, 0.3601, 0.5709], ["C", "2i", 0.4955, 0.5454, 0.257], ["I", "2i", 0.0469, 0.7075, 0.9846]], "relaxed_in": "r²SCAN+rVV10", "starting_structure": "a measured one from the Crystallography Open Database"}, "values": {"band_gap_eV": 2.55, "gap_type": "indirect", "valence_top_at": "zone-boundary point k = (0.5, 0, 0)", "conduction_bottom_at": "zone-boundary point k = (0, 0.5, 0)", "least_direct_gap_eV": 2.67, "least_direct_gap_at": "near k = (0, 0.33, 0)", "band_gap_with_spin_orbit_eV": 2.41, "least_direct_gap_with_spin_orbit_eV": 2.45}, "ground_state": {"method": "r²SCAN+rVV10", "program": "dft", "energy_above_hull_meV_per_atom": 184, "band_gap_eV": 1.81, "band_gap_with_spin_orbit_eV": 1.67, "magnetic_order": "none"}, "run_times": {"this_property": ["HSE06 single point with band energies (49 atoms, 3×3×3 k-mesh, bands at 9 k-points): 93 s on 32 vCPUs (Intel Xeon).", "HSE06 single point with band energies (49 atoms, 8 k-points, bands at 3 k-points): 32 s on 16 vCPUs (Intel Xeon).", "HSE06+SOC single point with band energies (49 atoms, 8 k-points, bands at 3 k-points): 3.1 min on 32 vCPUs (Intel Xeon).", "Together these used 2.6 vCPU-hours."]}}